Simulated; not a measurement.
{"formula": "Bi6ZnO7(PO4)2", "space_group": "C2", "property": "point defect", "of": {"defect": "Cl on O's site", "site": ["O", "4c", 0.0688, 0.911, 0.7099]}, "method": {"name": "HSE06 supercell at one k-point, with the atoms held where r²SCAN left them after a search in PBEsol, and corrected for its size", "program": "VASP 6.6.1, with our DFT code for the band gap and the permittivities, and pydefect 0.10.1 for the correction", "known_error": "Twenty donors' levels were 0.13 eV from measured ones on average, but the eight deeper than 0.1 eV were 0.3 off and the worst 1.2."}, "notes": ["Charges from +1 to −1 were calculated, in a supercell of 144 atoms whose images lie 11.2 Å apart. There, at one mean-value k-point, away from Γ, VASP relaxed 13 defect structures with PBEsol, and then, with r²SCAN, the best at each charge that the defect held. A relaxation stops, often at its first step in the second functional, once it is predicted to gain under 4 meV more in the first or 8 meV in the second, and that gain is counted. One that runs out of steps may have up to 50 meV left. The size correction (after Kumagai and Oba) uses a static permittivity of 20 to 38 by axis. Of three sites it is on the one that is lowest at a charge of +1, by 0.86 and 1.23 eV in PBEsol. Its other charges were started only there, and on another site its levels may differ. Of the 16 sites that O has, only three were calculated.", "Only the nearest neighbours are listed, so longer bonds may be left out.", "In such a compound of Bi, HSE06's gap may be too wide as well as too narrow, and the levels' depths err with it.", "The remaining notes are on the crystal's structure and ground state.", "With spin–orbit coupling a gap in r²SCAN is usually too narrow, so it needn't be nearer the real one than the gap without."], "caution": "Some of these results are doubtful; see the notes after them.", "values": {"host_band_gap_eV": 4.06, "stable_charges": [1, 0, -1], "further_charges_may_be_stable": true, "transition_levels": [{"charges": "+1/0", "above_valence_band_eV": 3.37, "below_conduction_band_eV": 0.69}, {"charges": "0/-1", "above_valence_band_eV": 3.89, "below_conduction_band_eV": 0.17}]}, "structure": {"cell": {"a": 15.232, "b": 5.456, "c": 17.123, "beta": 104.6}, "sites": [["Bi", "4c", 0.0219, 0, 0.4039], ["Bi", "4c", 0.0278, 0.543, 0.7444], ["Bi", "4c", 0.0709, 1.0072, 0.924], ["Bi", "4c", 0.0958, 0.5032, 0.0881], ["Bi", "4c", 0.1429, 0.0201, 0.244], ["Bi", "4c", 0.2083, 0.4855, 0.3904], ["Zn", "4c", 0.1893, 0.9761, 0.77], ["P", "4c", 0.1389, 0.4371, 0.5754], ["P", "4c", 0.2163, 0.4667, 0.8979], ["O", "2a", 0, 0.26, 0], ["O", "2a", 0, 0.7502, 0], ["O", "4c", 0.0229, 0.7373, 0.1612], ["O", "4c", 0.0327, 0.2333, 0.1595], ["O", "4c", 0.0516, 0.3837, 0.6044], ["O", "4c", 0.0688, 0.911, 0.7099], ["O", "4c", 0.0924, 0.7201, 0.3375], ["O", "4c", 0.0944, 0.2102, 0.3365], ["O", "4c", 0.1409, 0.2719, 0.5026], ["O", "4c", 0.1438, 0.7087, 0.5553], ["O", "4c", 0.1754, 0.6945, 0.8462], ["O", "4c", 0.176, 0.4502, 0.9706], ["O", "4c", 0.1808, 0.2386, 0.8438], ["O", "4c", 0.1795, -0.0239, 0.0835], ["O", "4c", 0.2063, 0.4034, 0.2646], ["O", "4c", 0.2222, 0.3598, 0.6449]], "relaxed_in": "r²SCAN", "starting_structure": "a calculated one from the Materials Project"}, "ground_state": {"method": "r²SCAN", "program": "our DFT code", "energy_above_hull_meV_per_atom": 0, "magnetic_order": "none"}, "notes_on_the_results": {"notes": ["VASP then ran HSE06 on three of the defect's structures and on the perfect cell, with the atoms held. Those are the states that were stable in r²SCAN or might become so, and the hybrid hasn't tested any other charge. The valence-band top is the perfect cell's highest level, moved by r²SCAN's step from its k-point to the true top, and the gap of 4.1 eV is HSE06's by our DFT code. These values leave out spin–orbit coupling, which narrows the ground state's gap by 0.39 eV.", "As the Fermi level rises through the gap, the defect's charge goes from +1 to 0, then −1. (+1/0) lies 3.37 eV above the valence-band top and 0.69 eV below the conduction-band bottom. (0/−1) lies 3.89 eV above the valence-band top and 0.17 eV below the conduction-band bottom.", "Counting from the valence-band top, the study from r²SCAN's energies, in the same gap, has (+1/0) at 3.13 eV. That study's energy at a charge of 0 isn't plain r²SCAN's, whose self-interaction tends to spread a carrier. The trapped electron's energy is taken from its orbital, as calculated in the same structure without that carrier.", "At a charge of +1, it has 1 Zn at 2.26 Å and 2 Bi at 2.67 to 2.90 Å, where O had 1 Zn at 1.90 Å and 2 Bi at 2.14 to 2.23 Å, and lies 0.5 Å off the site. At a charge of 0, with one unpaired electron and 68% of the atoms' spin on one Bi, it has 1 Zn at 2.24 Å and 2 Bi at 2.93 to 2.99 Å, where O had 1 Zn at 1.90 Å and 2 Bi at 2.14 to 2.23 Å, and lies 0.7 Å off the site, and one Bi atom has moved 0.9 Å away from the defect's site. At a charge of −1, it has 1 Zn at 2.44 Å, 2 Bi at 2.64 to 2.92 Å and 4 O at 2.88 to 2.95 Å, where O had 1 Zn at 1.90 Å, 2 Bi at 2.14 to 2.23 Å and 3 O at 2.60 to 3.06 Å, and lies 0.4 Å off the site, and one Zn atom has moved 0.9 Å away from the defect's site.", "With self-interaction taken out, the study in r²SCAN traps an electron 0.92 eV from the conduction-band bottom, at a charge of 0. Methods can differ by half an eV or more on such a carrier, even on one structure.", "At a charge of −1 the extra electrons spread widely from each of the search's usual starting structures that settled in PBEsol, whose conduction band lies too low. So four distorted starting structures were relaxed again at a k-point where that band lies 0.22 eV higher. The lowest structure that kept those electrons localised was relaxed in r²SCAN at the usual k-point, and kept them there too.", "No starting structure put a second electron into the first one's distortion, so a state with two may lie lower than any here, which would deepen its level or add one.", "The remaining notes are on the crystal's structure and ground state.", "The ground state's band edges weren't searched for again with spin–orbit coupling, so its gap with that may be too wide.", "Without spin–orbit coupling, a wide gap in r²SCAN of an oxide of Bi is typically within about 10% of the measured edge of absorption."]}, "run_times": {"this_property": ["Our DFT code, r²SCAN single point, 2 runs (48 atoms): 20 s (25 k-points) and 49 s (80 k-points) on 16 vCPUs (AMD EPYC).", "Our DFT code, HSE06 single point with band energies (48 atoms, 12 k-points, bands at 5 k-points): 7.1 min on 32 vCPUs (AMD EPYC).", "Our DFT code, r²SCAN single point with band energies (48 atoms, 36 k-points, bands at 4 k-points): 28 s on 16 vCPUs (AMD EPYC).", "Our DFT code, r²SCAN DFPT Γ-point phonons, permittivity and Born charges with their ground state (48 atoms, 25 k-points, further k-points of its own for the field's response): 9.5 min on 16 vCPUs (AMD EPYC).", "pydefect, finite-size charge corrections, 20 runs: 2 to 10 s each on 4 vCPUs (AMD EPYC), summing to 82 s.", "Its runs, timed or not, include those on the perfect crystal, and the semilocal search for the defect's structures."]}}